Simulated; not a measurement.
{"formula": "Ag3CuS2", "space_group": "I4_1/amd", "property": "relaxed structure and ground state", "method": {"name": "PBEsol", "program": "dft", "in_general": "The crystal is relaxed with density functional theory in a plane-wave PAW code, using PBEsol, a GGA functional, with spin. DFT starts from a learned potential's guess (PET-MAD or PET-OMat) where that lies near the starting structure, and from the starting structure too where the guess goes far. A few collinear magnetic orders are tried wherever a moment survives, and the relaxation keeps the starting symmetry unless such an order lowers it. All this is at 0 K, for perfectly ordered crystals, without zero-point energy, spin–orbit coupling, a Hubbard U or long-range dispersion forces."}, "values": {"volume_Å3_per_atom": 17.11, "density_g_per_cm3": 7.3, "formation_energy_eV_per_atom": -0.045, "band_gap_eV": 0.0, "magnetic_order": "none"}, "structure": {"origin_choice": 2, "cell": {"a": 8.182, "c": 12.265}, "sites": [["Ag", "8c", 0, 0, 0], ["Ag", "16g", 0.314, 0.564, 0.875], ["Cu", "8e", 0, 0.25, 0.2301], ["S", "16h", 0, -0.013, 0.2142]], "relaxed_in": "PBEsol", "starting_structure": "a measured one from the Crystallography Open Database", "before_relaxation": {"space_group": "I4_1/amd", "origin_choice": 2, "cell": {"a": 8.671, "c": 11.757}, "sites": [["Ag", "8c", 0, 0, 0], ["Ag", "16g", 0.3119, 0.5619, 0.875], ["Cu", "8e", 0, 0.25, 0.2153], ["S", "16h", 0, 0.001, 0.2125]]}}, "measured": ["Measured at an unlisted temperature: a = 8.671 Å and c = 11.757 Å (Baker et al., Australian Journal of Chemistry, 1992; COD 9012598). The relaxed volume is 7.1% smaller. In the measured cell, the relaxed fractional coordinates put every atom within 0.18 Å of its measured place. One Ag atom's 2 nearest Cu in the measured crystal lie at a mean of 2.97 Å, and in the relaxed one the same atoms lie at a mean of 2.79 Å. Either the calculation or the measurement may be at fault, since published coordinates are often much less sure than the cell."], "notes_on_the_results": {"notes": ["Relaxed Ag₃CuS₂: space group I4_1/amd, 24 atoms in the primitive cell, 17.11 Å³ per atom, 7.30 g/cm³", "Neighbours: Ag1 has 6 S (2 at 2.63 and 4 at 2.85 Å) and 4 Ag at 3.04 Å [AgS₆ octahedron, angles 79 to 101°]. Ag2 has 4 S (2 at 2.57 and 2 at 2.86 Å), 4 Cu (2 at 2.79 and 2 at 3.25 Å) and 6 Ag (4 at 3.04 and 2 at 3.24 Å). Cu has 2 S at 2.16 Å (170° apart) and 8 Ag (4 at 2.79 and 4 at 3.25 Å). S has 1 Cu at 2.16 Å and 7 Ag at 2.57 to 2.86 Å. The shortest Cu–Cu distance is 3.56 Å.", "Formation energy: −0.045 eV per atom, from fcc Ag (space group Fm-3m), fcc Cu (space group Fm-3m) and orthorhombic S₈ (space group Fddd).", "Magnetism: no moments. No lower state came from starting with parallel spins.", "Band gap (PBEsol): none, as the valence and conduction bands overlap, by at least 0.06 eV. The density of states at the Fermi level, averaged over about 0.1 eV, is under 0.02 per eV per atom."]}, "run_times": {"this_calculation": ["PBEsol single point, 5 runs (24 atoms): from 11 s (3×3×3 k-mesh, spin-polarised) to 77 s (6×6×6 k-mesh) on 4 vCPUs, summing to 3.3 min.", "PBEsol relaxation, 2 runs (24 atoms): 10 s (5×5×5 k-mesh, 2 steps) and 22 s (75 k-points, 9 steps) on 16 vCPUs.", "PBEsol single point with band energies, 3 runs (24 atoms, 5×5×5 k-mesh): from 8 s (bands at 27 k-points) to 23 s (bands at 201 k-points) on 16 vCPUs (AMD EPYC), summing to 43 s.", "PBEsol single point with band energies (24 atoms, 5×5×5 k-mesh, bands at 18 k-points): 29 s on 4 vCPUs (Intel Xeon).", "Together these used 35 vCPU-minutes."]}}